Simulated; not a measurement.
{"step": "HI* + O* → OH* + I*", "face": "tetragonal MoSi₂(112)", "about": "Part of a network of reactions for the thermal atomic layer deposition of MoSi2 on itself. The slab was cut from the crystal at rev-vdW-DF2's lattice (a = 3.215, c = 7.867 Å), and is 8.3 Å thick, with its lowest 57% of atoms held and Si outermost. In rev-vdW-DF2 it had the lowest surface energy of 19 endings of 9 low-index faces that aren't polar, each in its smallest cell, at chemical potentials midway between those of the film's equilibria with its two neighbouring solids. In rev-vdW-DF2's tests of this slab with Cl, CO and an adatom, a finer k-mesh than the energies' moved an energy of adsorption by up to 0.02 eV (1.8%), a wider cell (where the site was the same) by 0.03 eV (2.3%), and more held layers by 0.09 eV (7.4%), where the percentages are of those energies' mean size. Its outer atoms shift off their symmetric places, in patterns that lie within 0.02 eV a cell of one another. The film is taken to be this form of the crystal, though it may grow in another, or be amorphous.", "method": "Plane-wave PAW DFT in our DFT code. rev-vdW-DF2 made the structures and vibrations, from starts that learned potentials proposed, and r²SCAN+rVV10, optB88-vdW and RPBE are single points on those structures. optB88-vdW is close kin to rev-vdW-DF2, so their agreement shows little, and RPBE has no dispersion, so it binds large fragments too weakly. A star marks what is adsorbed. Each fragment is alone in its cell on a clean face, where a film that grows is crowded and rough. Energies are electronic, with no zero-point energy unless they say so. The slab is Mo24Si60, with its lowest 48 atoms held, in a cell of 1.24 nm² by 25 Å, with a dipole correction. Its k-mesh is 2×2 shifted for structures and 3×3 for energies, which are extrapolated from a Gaussian smearing of 0.2 eV. Each energy had a search for lower electronic states. rev-vdW-DF2's also tested for a magnet, and the other methods have spin only where it found one. Wavenumbers are with the slab held still, so by the reduced mass the stretch of a bond to one of its atoms is too low, by up to about half where that atom is much the lighter. Reactants and products are each at their lowest found, and apart, from runs that aren't among those timed here. Atoms count as bonded within 1.22 times the sum of their covalent radii plus 0.1 Å, and hollows of different stacking aren't told apart.", "search": "The learned potential PET-MAD began 18 scans and 40 guesses with the bonds half made, and refined the lowest, which it also tried at 24 other places. Another learned potential climbed from 32 copies of the lowest tops. DFT tried 4 of the lowest paths, and a lower one may exist. Moves between sites and conformers are taken to be faster than the step. One calculator jumped between all these structures, which is the likely cause of any warning on its trajectory's energy.", "known_errors": ["Against 15 barriers of small molecules on Ru, Rh, Ir and NiAl, derived from measurements (three are those of functionals that match molecular beams, one of them RPBE), the mean absolute error was 0.41 eV (46% of the mean size) in rev-vdW-DF2, 0.50 (55%) in r²SCAN+rVV10, 0.35 (39%) in optB88-vdW and 0.16 (18%) in RPBE. On average rev-vdW-DF2 put the 7 from the gas 0.56 eV (77%) too low, the 5 splittings on the surface 0.29 eV (31%) too low and the 3 recombinations 0.28 eV (22%) too high. In rev-vdW-DF2, 29 differences between them of over 0.2 eV (0.87 on average) were 58% off, and 86% had the right sign. So rev-vdW-DF2 missed our pass mark (0.2 eV and 25%, with differences under 50% off and 85% right in sign). RPBE met it. Trends between faces are barely tested. No measured case had a halogen, a precursor or a large ligand, or was on Mo or a silicide.", "A random 162 steps were searched again on PET-MAD alone, about three times as hard and from another seed. In rev-vdW-DF2 its top was over 0.1 eV lower (about 14% of a typical barrier) in 24, and that much higher in 11. Only 10 of the lower ones were converged saddles that lead to the products, and those were at most 0.5 eV lower.", "As a test of the program alone, VASP made r²SCAN+rVV10 single points on the same structures for 1099 steps of smaller fragments without spin. Its barriers differed from our DFT code's by a mean 0.004 eV (0.6% of their mean size), and by at most 0.03."], "outcome": "The top is a saddle that was converged on DFT's forces, with a negative curvature along its mode. DFT relaxations from its two sides gave the structures before and after it. Those could stop at 0.05 eV/Å, so either may be a shelf and no true minimum.", "top_above_the_reactants_eV": {"rev-vdW-DF2": -0.02, "r²SCAN+rVV10": -0.07, "optB88-vdW": 0.01, "RPBE": 0.04, "range": "0.11 eV, of values near zero (0.08 eV without RPBE)"}, "reaction_energy_eV": {"rev-vdW-DF2": -1.71, "r²SCAN+rVV10": -1.94, "optB88-vdW": -1.66, "RPBE": -1.97, "range": "0.31 eV, 17% of their mean size (0.28 eV without RPBE)", "signs": "agree"}, "rates": {"about": "By transition-state theory, at kT/h over the highest in free energy of the top and the two sides, with no tunnelling, diffusion or count of equivalent paths. Where two fragments meet, a constant is per site, and is to be multiplied by both coverages. The adsorbate's atoms vibrate harmonically on a rigid slab, with imaginary modes and those under 50 cm⁻¹ raised to that, which understates the entropy of what is loosely bound.", "°C": [200, 300, 400], "forward": {"rev-vdW-DF2_zero_point_change_to_the_top_eV": -0.02, "rev-vdW-DF2_prefactor_over_the_top_at_300_°C_per_s": "6.3e+11", "log10_rate_constant_per_s": {"rev-vdW-DF2": [12.2, 12.1, 12.0], "r²SCAN+rVV10": [12.8, 12.6, 12.4], "optB88-vdW": [11.9, 11.8, 11.8], "RPBE": [11.6, 11.6, 11.6], "range": [1.2, 1.0, 0.8], "range_without_RPBE": [0.9, 0.8, 0.6]}}, "backward": {"rev-vdW-DF2_zero_point_change_to_the_top_eV": -0.14, "rev-vdW-DF2_prefactor_over_the_top_at_300_°C_per_s": "8.4e+11", "log10_rate_constant_per_s": {"rev-vdW-DF2": [-4.6, -1.7, 0.3], "r²SCAN+rVV10": [-6.5, -3.3, -1.0], "optB88-vdW": [-4.4, -1.6, 0.4], "RPBE": [-8.1, -4.6, -2.1], "range": [3.7, 3.0, 2.5], "range_without_RPBE": [2.1, 1.7, 1.4]}}}, "in_rev-vdW-DF2": {"apart": {"HI*": "no bond to the slab", "O*": "O to 1 Mo and 2 Si", "I*": "I to 1 Si", "OH*": "O to 1 Si"}, "along_the_path": {"before": {"eV_against_the_top_on_the_structures_mesh": -0.01, "parting_I1–H2_Å": 1.67, "forming_H2–O3_Å": 1.8, "bonded": "O to 2 Si"}, "top": {"eV_against_the_top_on_the_structures_mesh": 0.0, "parting_I1–H2_Å": 1.74, "forming_H2–O3_Å": 1.53, "bonded": "O to 2 Si"}, "after": {"eV_against_the_top_on_the_structures_mesh": -0.43, "parting_I1–H2_Å": 2.46, "forming_H2–O3_Å": 1.01, "bonded": "I to 1 Si; O to 2 Si"}}, "at_the_top": {"bonds_to_the_slab_Å": {"O3–Si(s)": [1.75, 1.76]}, "own_bonds_Å": {"I1–H2": 1.74}, "bader_charge_e": -1.58, "bader_charges_e": {"I1": -0.21, "H2": 0.19, "O3": -1.56}, "work_function_eV": {"clean": 4.58, "with_it": 4.89}, "largest_move_of_a_slab_atom_Å": 0.58, "wavenumbers_cm-1": "56i 24 42 210 383 459 649 732 1178", "structure_Å": "I1 0.00 0.00 2.79; H2 -0.77 -1.18 1.77; O3 -1.22 -2.33 0.87; Si(s) -2.44 -2.69 -0.34; Si(s) 0.10 -3.12 0.02"}}, "notes": ["In r²SCAN+rVV10 the top lies below the reactants or the products, so the barrier is only the rise to the higher of those."], "doubts": ["Some of these results are doubtful; see the notes after them."], "notes_on_the_results": {"doubts": ["The top moves distant atoms of the slab by up to 0.48 Å, so its energy may include a change of the face itself."]}, "run_times": ["a search for a fragment's poses with the learned potential PET-MAD (86 atoms): 153 s on 16 vCPUs (AMD EPYC).", "a search for a step's saddles with the learned potential PET-MAD (87 atoms): 2,576 s on 16 vCPUs (AMD EPYC).", "rev-vdW-DF2 search for a saddle and its ends in our DFT code, with the learned potential PET-MAD choosing the steps, 2 runs (87 atoms): 325 to 819 s each on 16 vCPUs (AMD EPYC).", "rev-vdW-DF2 relaxation of a slab in our DFT code (84 atoms): 23 s on 16 vCPUs (AMD EPYC).", "rev-vdW-DF2 single point on a slab in our DFT code, with a search for lower electronic states, 3 runs (84 to 87 atoms): 16 to 245 s each on 16 vCPUs (AMD EPYC).", "r²SCAN+rVV10 single point on a slab in our DFT code, with a search for lower electronic states, 2 runs (84 to 87 atoms): 89 to 92 s each on 16 vCPUs (AMD EPYC).", "optB88-vdW single point on a slab in our DFT code, with a search for lower electronic states, 2 runs (84 to 87 atoms): 29 to 61 s each on 16 vCPUs (AMD EPYC).", "RPBE single point on a slab in our DFT code, with a search for lower electronic states, 2 runs (84 to 87 atoms): 34 to 41 s each on 16 vCPUs (AMD EPYC).", "searches for saddles and their ends with a learned potential, and not DFT (87 atoms): 21 s on one shared H100.", "rev-vdW-DF2 force constants of an adsorbate by finite differences in our DFT code (87 atoms): 362 s on 16 vCPUs (AMD EPYC)."]}